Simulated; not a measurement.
{"material": "amorphous SiO₂/largely crystalline HfO₂ with an oxide layer of 75% Lu and 25% V", "family": "dipole layers between amorphous silica and largely crystalline hafnia", "design": {"dopant": "Lu", "codopant": "V", "share": 25}, "added_cations_1e14_per_cm2": {"Lu": 5.44, "V": 1.81}, "method": "Learned potentials made this structure. NEP89 quenched the two films, and PET-MAD relaxed them, and then, with every mass set to 25 u, melted the middle of the stack at 5000 K, held it at 3200 K for 4.5 ps, cooled it to 1400 K in 9 ps and then to 100 K, and relaxed it. r²SCAN at 500 eV (PAW, Γ point, dipole correction) then relaxed it for up to 12 steps, towards 0.12 eV/Å. Atoms tagged 0 stayed where the potentials put them, and those tagged 2 moved as one body. The undoped stacks' and crystalline oxides' values were calculated beforehand in the DFT code, with the same PAW files. A threshold shift is the vacuum step of a blank, which is the same stack with a layer of HfO₂, less this stack's.", "check_against_measurements": "This method missed its check: for six elements, differences between mean shifts were 0.32 V off, where 0.25 was allowed and predicting no change gives 0.44. That supports a large change's direction, and not its size. The other quantities are unchecked. No measured shift was compared for Lu. No measured shift was compared for V.", "limits": "There is no silicon channel, gate metal or fixed charge, and the layer was put at the interface by hand. The potentials have no explicit long-range electrostatics. PET-MAD's energies favour large dipoles more than r²SCAN's do, so it probably exaggerates differences between layers. The slab's free faces can set its gap. The melt's height is fixed by an assumed volume for each oxide, which the added thickness mostly repeats.", "note": "This is one small glass. Its step scatters from glass to glass by 0.6 to 1.2 V, depending on the layer, so only the mean of many is a prediction. A state's shares are as the DFT code divides it among the atoms, and another division would give other shares.", "zero_of_the_shifts": "The blank only adds HfO₂ to HfO₂, which should shift nothing, yet its vacuum step lies 0.26 ± 0.05 V from that of the stack with no layer, for an unknown cause. So the zero of these shifts is unsure by about that much, and those from the blank were mostly more negative than the measured ones. This layer's mean shift is negative from the blank and positive from the stack with no layer, so the calculation doesn't show which way it moves a threshold.", "threshold_shift_of_all_cells_V": {"mean": -0.107, "standard_error": 0.081, "cells": 127, "mean_from_the_stack_with_no_layer": 0.166}, "r2SCAN": {"vacuum_step_hafnia_less_silica_eV": -1.416, "slab_gap_eV": 2.428, "highest_filled_state_shares": {"Si": 0.0, "O": 0.94, "Hf": 0.06, "Lu": 0.0, "V": 0.0}, "lowest_empty_state_shares": {"Si": 0.0, "O": 0.29, "Hf": 0.04, "Lu": 0.01, "V": 0.66}, "threshold_shift_V": -0.726, "largest_force_left_eV_per_angstrom": 0.059, "dopants": {"Lu": {"effective_coordination_number": 5.03, "oxygen_bond_angstrom": 2.195, "share_of_its_oxygens_on_Si": 0.5, "share_of_its_oxygens_on_Hf": 0.46}, "V": {"effective_coordination_number": 3.75, "oxygen_bond_angstrom": 1.701, "share_of_its_oxygens_on_Si": 0.25, "share_of_its_oxygens_on_Hf": 0.38}}, "Si_O_Si_bridges": 40, "oxygens_on_one_Si": 16, "O_O_bonds": 0}, "structure_from_the_learned_potentials": {"cell_angstrom": [10.5, 10.5, 30.0], "elements": "Si Si O O O Si O Si Si O O Si O O Si O O O O O O Si O O Si Si Si Si O O O Si O O O O Si O Si O O O O O Si O O O Si O O Si O Si O O Si O O O Si O Si O O O O O Si O Si O Hf O Hf O O O O O O O O O Hf Hf Hf Hf O O O O O O O Hf Hf Hf O O O O O Hf Hf O O O O Hf O Hf O O O Hf O Hf Hf O Hf O O Hf O O O O Hf Hf Hf O Hf O O O O O Hf O Hf O O O Lu Lu O V O O Lu O O O O O O Lu O O Lu V O Lu O O", "tags": "1101001110111000010010110100001001100010000000110111110001011111001110111111111111212121212221121122212222212222121221221212122121211121211112221111111111111111111111", "positions_angstrom": [[1.278, 10.1, 15.875], [5.662, 7.49, 9.787], [6.332, 1.3, 5.486], [6.158, 3.692, 10.954], [5.314, 8.679, 8.693], [4.929, 1.329, 6.34], [2.973, 2.4, 10.087], [7.742, 3.91, 10.818], [3.748, 5.597, 13.744], [9.841, 3.925, 7.213], [8.046, 5.312, 11.569], [9.122, 6.311, 12.22], [2.502, 3.486, 16.872], [1.359, 10.039, 5.732], [8.41, 9.022, 7.68], [3.289, 8.158, 5.913], [5.456, 6.79, 6.709], [8.515, 2.674, 11.548], [3.045, 9.826, 7.925], [9.927, 9.384, 7.251], [4.402, 6.589, 10.297], [8.284, 3.799, 7.674], [4.372, 4.658, 12.58], [0.034, 5.538, 12.148], [10.483, 0.13, 6.378], [0.952, 4.517, 13.002], [7.74, 1.018, 6.26], [6.879, 6.454, 7.404], [4.402, 2.863, 6.42], [0.426, 1.409, 7.248], [2.417, 0.566, 11.941], [3.821, 6.833, 6.692], [3.861, 0.31, 5.649], [3.741, 10.072, 19.394], [5.842, 0.152, 17.494], [8.003, 7.577, 7.075], [0.567, 2.962, 7.639], [3.082, 6.84, 8.17], [1.738, 3.421, 10.289], [7.867, 2.301, 7.247], [8.279, 9.181, 9.272], [9.19, 0.723, 5.506], [6.716, 6.516, 9.023], [3.444, 5.372, 6.065], [4.472, 10.071, 8.699], [1.948, 3.514, 7.065], [0.077, 8.993, 15.626], [4.319, 0.083, 10.21], [2.856, 9.693, 6.295], [2.268, 10.079, 14.586], [1.342, 3.33, 11.9], [3.374, 5.75, 9.342], [9.06, 7.735, 11.432], [7.874, 7.039, 14.96], [8.104, 3.951, 9.266], [0.556, 2.949, 9.257], [3.469, 4.04, 7.015], [7.425, 1.408, 15.635], [7.447, 10.14, 7.042], [4.14, 4.778, 15.18], [5.356, 3.385, 12.324], [4.616, 1.982, 12.074], [3.672, 3.236, 15.747], [4.254, 2.51, 18.961], [3.98, 4.497, 8.52], [5.157, 0.792, 7.873], [2.143, 5.022, 10.119], [6.483, 8.151, 11.006], [3.562, 1.225, 11.084], [7.414, 4.981, 6.979], [7.974, 8.787, 10.818], [10.26, 0.725, 10.764], [9.358, 8.996, 19.149], [4.087, 4.961, 18.523], [7.594, 1.523, 20.453], [9.776, 0.782, 13.398], [9.114, 7.912, 20.787], [0.81, 10.109, 19.626], [5.144, 2.845, 16.327], [7.264, 2.326, 18.516], [9.038, 0.225, 20.11], [8.535, 10.365, 17.43], [2.305, 9.537, 24.506], [6.112, 0.137, 20.135], [2.303, 2.853, 22.98], [6.692, 3.825, 15.432], [5.802, 8.102, 22.986], [8.628, 5.237, 17.515], [4.053, 6.698, 22.5], [5.72, 5.39, 20.454], [9.305, 9.533, 24.51], [7.553, 9.22, 22.693], [2.302, 1.476, 24.452], [9.282, 2.64, 20.867], [7.932, 10.181, 11.656], [4.055, 0.187, 24.077], [2.49, 3.561, 19.008], [2.169, 8.782, 19.031], [2.304, 6.727, 24.455], [0.554, 9.22, 22.69], [0.556, 6.699, 22.499], [5.244, 8.295, 16.817], [0.553, 3.97, 22.687], [5.803, 2.853, 22.98], [7.554, 0.186, 24.078], [2.301, 4.285, 24.507], [7.552, 6.7, 22.499], [2.382, 4.955, 20.383], [4.052, 1.449, 22.496], [7.554, 5.436, 24.079], [0.556, 1.448, 22.494], [9.304, 2.852, 22.98], [6.739, 5.876, 15.036], [5.805, 4.281, 24.509], [3.939, 7.52, 18.767], [4.053, 5.437, 24.081], [7.555, 1.448, 22.496], [3.809, 6.321, 20.432], [0.554, 5.436, 24.078], [9.304, 6.723, 24.453], [5.497, 8.971, 18.798], [4.054, 3.971, 22.692], [7.46, 8.12, 18.823], [9.304, 8.102, 22.984], [2.446, 7.881, 20.821], [4.057, 9.223, 22.689], [9.304, 1.472, 24.449], [0.373, 7.879, 18.345], [2.305, 8.103, 22.983], [4.321, 1.166, 20.424], [0.554, 0.187, 24.076], [8.581, 3.704, 16.228], [5.796, 3.962, 19.049], [5.698, 7.935, 20.753], [5.803, 9.531, 24.514], [2.338, 2.15, 20.675], [9.304, 4.283, 24.507], [2.239, 9.638, 17.084], [7.385, 6.762, 20.434], [5.876, 2.673, 20.854], [0.367, 1.46, 20.301], [5.805, 1.471, 24.447], [7.554, 3.971, 22.69], [5.801, 6.722, 24.455], [0.622, 7.019, 16.424], [8.86, 10.208, 15.075], [8.764, 6.879, 16.372], [7.234, 0.997, 17.266], [8.936, 6.558, 13.806], [3.051, 2.381, 14.584], [1.505, 1.428, 13.534], [0.69, 2.579, 18.657], [4.227, 7.097, 13.951], [8.109, 5.185, 19.421], [7.578, 8.596, 14.74], [6.366, 3.287, 13.586], [6.477, 4.93, 17.368], [4.597, 6.269, 16.881], [0.43, 3.613, 14.234], [2.136, 5.477, 13.561], [3.769, 8.663, 15.281], [9.103, 1.011, 11.79], [2.698, 7.073, 16.209], [0.351, 3.133, 16.358], [0.462, 1.011, 15.84], [0.119, 5.102, 17.286]]}, "structure_after_r2SCAN": {"cell_angstrom": [10.5, 10.5, 30.0], "elements": "Si Si O O O Si O Si Si O O Si O O Si O O O O O O Si O O Si Si Si Si O O O Si O O O O Si O Si O O O O O Si O O O Si O O Si O Si O O Si O O O Si O Si O O O O O Si O Si O Hf O Hf O O O O O O O O O Hf Hf Hf Hf O O O O O O O Hf Hf Hf O O O O O Hf Hf O O O O Hf O Hf O O O Hf O Hf Hf O Hf O O Hf O O O O Hf Hf Hf O Hf O O O O O Hf O Hf O O O Lu Lu O V O O Lu O O O O O O Lu O O Lu V O Lu O O", "tags": "1101001110111000010010110100001001100010000000110111110001011111001110111111111111212121212221121122212222212222121221221212122121211121211112221111111111111111111111", "positions_angstrom": [[0.867, 10.108, 15.894], [5.653, 7.485, 9.783], [6.332, 1.3, 5.486], [6.044, 3.743, 10.934], [5.314, 8.679, 8.693], [4.929, 1.329, 6.34], [2.944, 2.416, 10.149], [7.629, 3.969, 10.795], [3.553, 5.557, 13.724], [9.841, 3.925, 7.213], [7.892, 5.391, 11.521], [8.956, 6.349, 12.247], [2.077, 3.453, 16.796], [1.359, 10.039, 5.732], [8.41, 9.022, 7.68], [3.289, 8.158, 5.913], [5.456, 6.79, 6.709], [8.386, 2.752, 11.576], [3.045, 9.826, 7.925], [9.927, 9.384, 7.251], [4.399, 6.58, 10.294], [8.284, 3.799, 7.674], [4.205, 4.634, 12.561], [-0.15, 5.553, 12.183], [10.483, 0.13, 6.378], [0.762, 4.499, 12.989], [7.74, 1.018, 6.26], [6.879, 6.454, 7.404], [4.402, 2.863, 6.42], [0.426, 1.409, 7.248], [2.406, 0.568, 12.001], [3.821, 6.833, 6.692], [3.861, 0.31, 5.649], [3.22, 10.081, 19.419], [5.365, 0.16, 17.498], [8.003, 7.577, 7.075], [0.567, 2.962, 7.639], [3.082, 6.84, 8.17], [1.707, 3.435, 10.304], [7.867, 2.301, 7.247], [8.279, 9.181, 9.272], [9.19, 0.723, 5.506], [6.716, 6.516, 9.023], [3.444, 5.372, 6.065], [4.472, 10.071, 8.699], [1.948, 3.514, 7.065], [-0.345, 9.026, 15.617], [4.27, 0.081, 10.206], [2.856, 9.693, 6.295], [1.847, 10.079, 14.593], [1.213, 3.349, 11.882], [3.366, 5.748, 9.344], [8.997, 7.788, 11.482], [7.57, 7.054, 14.94], [8.104, 3.951, 9.266], [0.556, 2.949, 9.257], [3.469, 4.04, 7.015], [6.96, 1.42, 15.622], [7.447, 10.14, 7.042], [3.886, 4.741, 15.179], [5.252, 3.406, 12.312], [4.62, 1.948, 12.079], [3.328, 3.219, 15.768], [3.658, 2.477, 18.92], [3.98, 4.497, 8.52], [5.157, 0.792, 7.873], [2.124, 5.029, 10.114], [6.451, 8.167, 11.003], [3.534, 1.216, 11.113], [7.414, 4.981, 6.979], [7.931, 8.819, 10.813], [10.269, 0.863, 10.984], [8.863, 9.016, 19.134], [3.559, 4.946, 18.428], [7.053, 1.534, 20.446], [9.495, 0.871, 13.487], [8.596, 7.994, 20.798], [0.295, 10.136, 19.645], [4.775, 2.892, 16.478], [6.771, 2.327, 18.501], [8.504, 0.268, 20.038], [8.072, 10.359, 17.395], [1.762, 9.542, 24.494], [5.566, 0.16, 20.137], [1.76, 2.858, 22.969], [6.336, 3.867, 15.485], [5.259, 8.107, 22.974], [8.27, 5.292, 17.556], [3.51, 6.704, 22.488], [5.285, 5.388, 20.274], [8.762, 9.539, 24.499], [7.01, 9.226, 22.682], [1.759, 1.482, 24.441], [8.736, 2.657, 20.862], [7.862, 10.24, 11.604], [3.512, 0.193, 24.066], [1.943, 3.598, 18.967], [1.656, 8.805, 19.063], [1.76, 6.733, 24.444], [0.01, 9.226, 22.679], [0.013, 6.705, 22.488], [4.789, 8.322, 16.81], [0.01, 3.976, 22.676], [5.26, 2.859, 22.969], [7.011, 0.192, 24.067], [1.758, 4.291, 24.495], [7.009, 6.706, 22.488], [1.923, 4.98, 20.354], [3.509, 1.455, 22.485], [7.011, 5.442, 24.068], [0.013, 1.454, 22.483], [8.761, 2.858, 22.968], [6.448, 5.883, 15.021], [5.262, 4.287, 24.498], [3.43, 7.529, 18.739], [3.51, 5.442, 24.07], [7.012, 1.454, 22.484], [3.353, 6.343, 20.412], [0.011, 5.442, 24.067], [8.761, 6.729, 24.442], [4.982, 9.0, 18.808], [3.511, 3.976, 22.681], [6.945, 8.172, 18.831], [8.761, 8.108, 22.973], [1.946, 7.87, 20.818], [3.514, 9.229, 22.678], [8.76, 1.478, 24.437], [-0.102, 7.901, 18.343], [1.762, 8.109, 22.972], [3.765, 1.19, 20.418], [0.011, 0.193, 24.065], [8.205, 3.717, 16.267], [5.215, 3.884, 18.917], [5.154, 7.925, 20.749], [5.26, 9.536, 24.503], [1.785, 2.206, 20.674], [8.761, 4.289, 24.496], [1.805, 9.603, 17.098], [6.908, 6.789, 20.411], [5.318, 2.697, 20.812], [-0.176, 1.5, 20.275], [5.262, 1.476, 24.436], [7.011, 3.976, 22.679], [5.258, 6.728, 24.444], [0.232, 7.061, 16.416], [8.461, 10.265, 15.094], [8.4, 6.917, 16.385], [6.762, 0.993, 17.249], [8.689, 6.57, 13.829], [2.854, 2.339, 14.552], [1.29, 1.41, 13.484], [0.16, 2.603, 18.618], [4.004, 7.064, 13.956], [7.924, 5.39, 19.459], [7.259, 8.604, 14.689], [6.205, 3.344, 13.615], [6.11, 4.988, 17.422], [4.152, 6.302, 16.876], [0.193, 3.588, 14.19], [1.956, 5.427, 13.537], [3.41, 8.675, 15.195], [8.966, 1.098, 11.847], [2.3, 7.086, 16.091], [-0.089, 3.147, 16.304], [0.087, 1.029, 15.914], [-0.237, 5.126, 17.268]]}, "run_times": ["melt and quench of 2 cells with the learned potential PET-MAD, 64 runs (166 atoms): 2,154 to 5,784 s each on 4 vCPUs (AMD EPYC, Intel Xeon).", "r²SCAN relaxation, 128 runs (166 atoms): 105 to 1,331 s each on 16 vCPUs (AMD EPYC, Intel Xeon).", "HSE06 single point, 4 runs (166 atoms): 448 to 877 s each on 16 vCPUs (AMD EPYC, Intel Xeon)."]}